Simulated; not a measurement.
{"formula": "Ca3RhSi3", "space_group": "Cmcm", "property": "Bader charges", "method": {"name": "r²SCAN, with Bader's analysis of the density", "program": "our DFT code", "known_error": "In our tests on over 100 crystals, our DFT code's and VASP's mean charges of an element differed by 0.01 e in the median, and by about 0.3 e at most, in perchlorates, where our DFT code's match a calculation with all the electrons."}, "notes": ["Sites are numbered by element in the order of the structure's list, and are given only where an element's atoms differ by 0.05 e or more.", "A Bader charge is not an oxidation state: in a salt it's usually smaller, and in an alloy it also counts how the atoms share the space.", "Our own script averages the atoms' charges, and gives any maximum of the density on a bond between two like atoms of a non-metal or metalloid to those atoms.", "Electrons between the atoms, as in an electride, count as an atom's unless the density has a maximum there."], "values": {"mean_charges_e": {"Ca": 1.34, "Rh": -1.22, "Si": -0.93}, "charges_of_unlike_sites_e": {"Si1": -1.44, "Si2": -0.68}, "mean_basin_volumes_Å3": {"Ca": 14.2, "Rh": 26.9, "Si": 25.8}}, "structure": {"cell": {"a": 4.191, "b": 10.669, "c": 13.146}, "sites": [["Ca", "4c", 0, 0.0149, 0.25], ["Ca", "8f", 0, 0.2727, 0.603], ["Rh", "4a", 0, 0, 0], ["Si", "4c", 0, 0.3128, 0.25], ["Si", "8f", 0, 0.439, 0.0876]], "relaxed_in": "r²SCAN", "starting_structure": "a calculated one from the Alexandria database"}, "ground_state": {"method": "r²SCAN", "program": "our DFT code", "energy_above_hull_meV_per_atom": 82, "magnetic_order": "none"}, "run_times": {"this_property": ["Our DFT code, r²SCAN single point with Bader charges (14 atoms, 324 k-points): 11 s on 16 vCPUs (AMD EPYC)."]}}